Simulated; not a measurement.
{"formula": "Zn2SiO4", "space_group": "R-3", "property": "electronic permittivity and Born charges", "method": {"name": "HSE06 perturbation theory, with the ions held, on the structure from r²SCAN", "program": "dft", "known_error": "In our tests of HSE06 on 19 crystals without moments, the electronic permittivity was typically 2% from the measured one, and at worst 35% too low."}, "notes": ["The indices and the reflectance, at normal incidence, hold well below the gap and above the vibrations, and the polarisability is by Clausius and Mossotti's relation. A single permittivity is a mean over directions, and the single index and the reflectance follow from the mean electronic permittivity. The principal indices are listed lowest first, and the birefringence is their spread.", "Tensors have x along a and y in the plane of a and b, and a Born tensor is that of the atom at its site's listed position, with a row for each direction of the field. An element's sites are numbered in the structure's order.", "The structure's stability wasn't tested in HSE06.", "The remaining notes are on the crystal's structure and ground state.", "The gap in r²SCAN is typically 20 to 30% too narrow, by our tests."], "values": {"electronic_permittivity": 2.82, "refractive_index": 1.68, "principal_refractive_indices": [1.671, 1.671, 1.7], "birefringence": 0.029, "reflectance_below_the_gap": 0.064, "electronic_polarisability_Å3_per_formula_unit": 7.84, "electronic_permittivity_tensor": [[2.79, 0, 0], [0, 2.79, 0], [0, 0, 2.89]], "born_charges_e": [{"site": "Zn1", "mean": 2.11, "tensor": [[2.14, 0.05, 0.05], [0.04, 2.0, -0.07], [0.02, -0.06, 2.19]]}, {"site": "Zn2", "mean": 2.12, "tensor": [[2.0, 0.1, -0.03], [0.06, 2.16, 0.07], [0, 0.05, 2.18]]}, {"site": "Si", "mean": 3.14, "tensor": [[3.08, 0.04, -0.02], [0.12, 3.15, -0.01], [-0.02, -0.01, 3.2]]}, {"site": "O1", "mean": -1.82, "tensor": [[-2.02, 0.26, 0], [0.25, -2.23, 0.01], [0.02, 0.02, -1.22]]}, {"site": "O2", "mean": -1.84, "tensor": [[-2.11, 0.01, -0.3], [-0.02, -1.13, 0.01], [-0.31, 0.02, -2.28]]}, {"site": "O3", "mean": -1.85, "tensor": [[-2.14, 0.03, 0.34], [0.04, -1.13, 0.02], [0.33, 0, -2.28]]}, {"site": "O4", "mean": -1.85, "tensor": [[-2.61, 0.07, 0], [0.07, -1.16, -0.03], [-0.01, -0.02, -1.79]]}]}, "measured": ["The measured refractive index is 1.719, for light polarised along c, for white light, by the immersion method, on grains (Swanson et al., NBS Circular 539, 1957).", "The measured refractive index is 1.691, for light polarised in the basal plane, for white light, by the immersion method, on grains (Swanson et al., NBS Circular 539, 1957).", "An index that is measured with visible or near-infrared light lies above its long-wavelength limit, and the more so the nearer the light is to the gap.", "Measured: refractive index 1.691 (willemite, at 589 nm).", "Measured: size of the birefringence 0.03 (willemite, at 589 nm).", "Measured: size of the birefringence 0.02 (rhombohedral)."], "structure": {"cell": {"a": 13.944, "c": 9.288}, "sites": [["Zn", "18f", 0.0171, 0.2095, 0.0844], ["Zn", "18f", 0.0222, 0.2144, 0.4184], ["Si", "18f", 0.0155, 0.2114, 0.7504], ["O", "18f", 0.0035, 0.3219, 0.7488], ["O", "18f", 0.0771, 0.2058, 0.8965], ["O", "18f", 0.0821, 0.208, 0.6068], ["O", "18f", 0.1049, 0.2153, 0.2501]], "relaxed_in": "r²SCAN", "starting_structure": "a measured one from the Crystallography Open Database"}, "ground_state": {"method": "r²SCAN", "program": "dft", "energy_above_hull_meV_per_atom": 0, "magnetic_order": "none"}, "run_times": {"this_property": ["HSE06 single point (42 atoms, 2×2×2 k-mesh): 51 s on 16 vCPUs (AMD EPYC).", "HSE06 DFPT permittivity and Born charges with their ground state (42 atoms, 2×2×2 k-mesh): 22 min on 16 vCPUs (Intel Xeon).", "Together these used 6.1 vCPU-hours."]}}